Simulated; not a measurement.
{"formula": "MgCN2", "space_group": "R-3m", "property": "pair of antisites", "of": {"defect": "C and N on each other's sites", "charge": 0}, "method": {"name": "r²SCAN supercell, relaxed in a fixed cell", "program": "dft", "known_error": "It wasn't checked against measurement; in seven tests a larger cell changed it by up to 0.34 eV, and may change it by more where the two atoms aren't neighbours or leave their sites."}, "notes": ["Two nearby atoms of unlike elements, from among C and N, were exchanged in a supercell of 100 atoms that repeats every 10.5 Å, and all atoms were relaxed in the fixed cell.", "Only the neutral defect was calculated, though in a crystal with a gap a charged one may cost less.", "The remaining notes are on the crystal's structure and ground state.", "The gap in r²SCAN is typically 20 to 30% too narrow, by our tests."], "caution": "Some of these results are doubtful; see the notes after them.", "structure": {"cell": {"a": 3.264, "c": 14.125}, "sites": [["Mg", "3a", 0, 0, 0], ["C", "3b", 0, 0, 0.5], ["N", "6c", 0, 0, 0.4134]], "relaxed_in": "r²SCAN", "starting_structure": "a calculated one from the Materials Project"}, "values": {"energy_to_exchange_two_nearby_atoms_eV": 3.1}, "ground_state": {"method": "r²SCAN", "program": "dft", "energy_above_hull_meV_per_atom": 0, "magnetic_order": "none"}, "notes_on_the_results": {"notes": ["The pair is C–N (1.22 Å), whose exchange takes 3.10 eV.", "The mean distance to the atoms that were nearest to each site goes from 1.22 to 1.21 Å with N on C's site and from 1.22 to 1.19 Å with C on N's site.", "The crystal's gap in r²SCAN is 4.29 eV, and the swap leaves no level deep in it, and no free electrons or holes.", "A learned potential (PET-OMat) gave DFT its first guess, and found no other low minimum by pushing the atoms around this pair, leaving aside any in which it goes back. The relaxation kept any symmetry that the pair has, which may be all that stops its atoms from going back.", "The remaining notes are on the crystal's structure and ground state.", "Learned potentials relaxed some other structures of this formula and put them higher, and DFT didn't calculate them, so one may still be lower."]}, "run_times": {"this_property": ["The learned potential PET-OMat, relaxations of a supercell with an antisite pair (100 atoms, 1 defect position): 1.9 min on 16 vCPUs (AMD EPYC).", "r²SCAN relaxation in a fixed cell, 2 runs (100 atoms, 2×2×2 k-mesh): 78 s (4 steps) and 82 s (5 steps) on 16 vCPUs (AMD EPYC).", "r²SCAN single point, 3 runs (100 atoms): from 39 s (3×3×3 k-mesh) to 86 s (2×2×2 k-mesh, spin-polarised) on 16 vCPUs, summing to 3.1 min.", "r²SCAN single point, 2 runs (4 atoms): 2 s (675 k-points) and 2 s (200 k-points) on 4 vCPUs (Intel Xeon).", "Together these used 2.0 vCPU-hours.", "Its runs, timed or not, include those on the perfect crystal."]}}